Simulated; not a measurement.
{"formula": "Ca2Pt3Al9", "space_group": "C2/c", "property": "relaxed structure and formation energy", "method": {"name": "r²SCAN", "program": "dft", "known_error": "On alloys and other crystals with few anions or none in our tests, it missed measured formation enthalpies by 0.05 eV per atom and volumes by 1.5% on average. Its competing phases and elements may have used any of our builds. Put on one zero, their energies agreed within 0.13 meV per atom in nine of ten, but about one magnetic run in fifty ended in another state."}, "notes": ["A learned potential took the relaxation's first steps, and DFT finished it. No distortion of lower symmetry was looked for, except any that an order of spins or orbitals brings, so the crystal may be unstable against one.", "The values with spin–orbit coupling rest on a further run, with no atom moved. All the others leave it out.", "The hull is built from a list of measured and predicted phases of these elements, in the same method. Most of those were relaxed by a learned potential and then loosely by DFT, which in a few left the potential's cell as it was.", "In our tests the cohesive energies of 22 transition metals missed by 0.4 eV per atom on average, and a compound carries its elements' errors in proportion.", "The states at the Fermi level are averaged over about 0.1 eV.", "A label such as Pt1 counts that element's sites, in the structure's order.", "The formation energy is relative to fcc Ca, fcc Pt and fcc Al."], "structure": {"cell": {"a": 13.183, "b": 7.578, "c": 10.459, "beta": 114.84}, "sites": [["Ca", "8f", 0.1683, 0.0833, 0.2496], ["Pt", "4c", 0.25, 0.25, 0], ["Pt", "8f", 0.0855, 0.2436, 0.5004], ["Al", "4e", 0, 0.375, 0.25], ["Al", "8f", 0.0587, 0.0838, 0.9247], ["Al", "8f", 0.1025, 0.317, 0.7482], ["Al", "8f", 0.1027, 0.4158, 0.0589], ["Al", "8f", 0.225, 0.4169, 0.4269]], "relaxed_in": "r²SCAN", "before_relaxation": {"source": "a calculated one from the Alexandria database", "space_group": "C2/c", "cell": {"a": 13.251, "b": 7.625, "c": 10.516, "beta": 114.83}, "sites": [["Ca", "8f", 0.1682, 0.0834, 0.2495], ["Pt", "4c", 0.25, 0.25, 0], ["Pt", "8f", 0.0853, 0.244, 0.5004], ["Al", "4e", 0, 0.3748, 0.25], ["Al", "8f", 0.0583, 0.0829, 0.9239], ["Al", "8f", 0.1027, 0.3167, 0.7484], ["Al", "8f", 0.1035, 0.4156, 0.0603], ["Al", "8f", 0.2251, 0.4166, 0.426]]}}, "values": {"formation_energy_eV_per_atom": -0.868, "energy_above_hull_meV_per_atom": 0, "cohesive_energy_eV_per_atom": 4.69, "band_gap_eV": 0.0, "states_at_fermi_level_per_eV_per_atom": 0.16, "unenhanced_sommerfeld_coefficient_mJ_per_K2_per_mol_of_atoms": 0.37, "density_g_per_cm3": 6.36, "volume_Å3_per_atom": 16.93, "magnetic_order": "none", "formation_energy_with_spin_orbit_eV_per_atom": -0.864, "band_gap_with_spin_orbit_eV": 0.0, "states_at_fermi_level_with_spin_orbit_per_eV_per_atom": 0.16, "dimensions_of_bonding": 3, "is_polar": false, "nearest_neighbours_Å": {"Pt–Al": 2.57, "Ca–Al": 3.03}, "neighbours": {"Ca": "11 Al at 3.03 to 3.15 Å and 6 Pt at 3.42 to 3.49 Å", "Pt1": "8 Al at 2.58 to 2.63 Å", "Pt2": "8 Al at 2.57 to 2.64 Å and 4 Ca (1 at 3.42, 2 at 3.46 and 1 at 3.49 Å)", "Al1 and Al3": "2 Pt at 2.57 to 2.58 Å, 6 Al at 2.70 to 2.86 Å and 2 Ca at 3.11 to 3.15 Å", "Al2": "3 Pt (1 at 2.58 and 2 at 2.63 Å), 6 Al (5 at 2.77 to 2.92 and 1 at 3.32 Å) and 3 Ca (1 at 3.04, 1 at 3.05 and 1 at 3.08 Å)", "Al4": "3 Pt (1 at 2.60 and 2 at 2.64 Å), 5 Al at 2.77 to 2.86 Å and 2 Ca at 3.10 and 3.11 Å", "Al5": "3 Pt (1 at 2.59 and 2 at 2.62 Å), 5 Al at 2.76 to 2.90 Å and 3 Ca (1 at 3.03, 1 at 3.04 and 1 at 3.07 Å)"}, "lowest_mixture_of_other_formulas": [{"formula": "PtAl2", "space_group": "Fm-3m", "share_of_atoms": 0.536, "formation_energy_eV_per_atom": -0.966, "structure_is_from": "the Materials Project"}, {"formula": "CaAl2", "space_group": "Fd-3m", "share_of_atoms": 0.321, "formation_energy_eV_per_atom": -0.363, "structure_is_from": "the Materials Project"}, {"formula": "CaPtAl2", "space_group": "Cmcm", "share_of_atoms": 0.143, "formation_energy_eV_per_atom": -0.933, "structure_is_by_analogy": true}], "energy_above_that_mixture_meV_per_atom": -101}, "measured": ["Measured on Ca2Al9Pt3 (Cmcm): volume 16.90 Å³/atom (293 K, diffraction)."], "notes_on_the_results": {"notes": ["Another structure of this formula, a measured one (COD 7704163) in space group Cmcm, lies 1 meV per atom below the crystal, which counts as a tie, and has nearly the same volume.", "No moments survive from a start with parallel spins."]}, "run_times": {"relaxation_and_ground_state": ["The learned potential PET-MAD, first guess at the structure, which DFT may not use (28 atoms): 15 s on 4 vCPUs (AMD EPYC).", "r²SCAN single point (28 atoms, 18 k-points, spin-polarised): 36 s on 4 vCPUs (Intel Xeon).", "r²SCAN single point, 3 runs (28 atoms): from 15 s (72 k-points, light settings) to 23 s (192 k-points) on 16 vCPUs (Intel Xeon), summing to 60 s.", "r²SCAN relaxation (28 atoms, 100 k-points, 5 steps): 37 s on 16 vCPUs (Intel Xeon).", "r²SCAN single point with band energies (28 atoms, 108 k-points, bands at 154 k-points): 36 s on 16 vCPUs (Intel Xeon).", "r²SCAN single point with density of states (28 atoms, 48 k-points, 384-point k-mesh for the density of states): 16 s on 16 vCPUs (Intel Xeon).", "r²SCAN+SOC single point with density of states (28 atoms, 48 k-points, 384-point k-mesh for the density of states): 1.9 min on 16 vCPUs (Intel Xeon).", "Together these used 73 vCPU-minutes."]}}